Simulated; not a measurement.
{"formula": "ZrAgZn11", "space_group": "C2/m", "property": "optical response and colour of a metal", "method": {"name": "r²SCAN", "program": "dft", "known_error": "In our tests on 21 metals, its reflectance near 633 nm missed the measured one by 4 percentage points in the median, but by 19 to 28 in copper, TiN and AuAl₂, and in an earlier test by 38 in VN."}, "notes": ["The spectrum is that of independent particles, without local fields or spin–orbit coupling. The free electrons' damping isn't calculated, but taken as 0.1 eV. The transitions between bands are smeared by 0.1 eV, and their lifetimes, which would smooth peaks and dips, are left out.", "A reflectance is a flat surface's at normal incidence, and the colour is that of its mirror reflection in daylight. They and ε are means over polarisations. The film is free-standing and has that mean ε, and the sunlight is AM1.5G. The sphere is far smaller than the wavelength, and a value for a range is a mean over photon energy. The dip is the lowest clear local minimum from 390 to 750 nm, and its place is only rough.", "The lowest plasmon is taken as the first energy at which ε₁ rises through zero with an ε₂ under 2, or under 5 if that zero is sharp. The strongest peak of energy loss can lie far higher. Over 8 eV ε₁ often grazes zero, so the plasmon can be many eV wide, and another zero could have counted. Its energy hasn't been tested against measurement."], "structure": {"cell": {"a": 5.166, "b": 12.184, "c": 6.681, "beta": 112.57}, "sites": [["Zr", "2a", 0, 0, 0], ["Ag", "2c", 0, 0, 0.5], ["Zn", "2d", 0, 0.5, 0.5], ["Zn", "4e", 0.25, 0.25, 0], ["Zn", "8j", 0.0976, 0.3932, 0.2092], ["Zn", "8j", 0.1799, 0.1776, 0.3485]], "relaxed_in": "r²SCAN", "starting_structure": "a calculated one from the Alexandria database"}, "values": {"unscreened_plasma_energy_of_free_electrons_eV": 5.02, "least_unscreened_plasma_energy_over_polarisations_eV": 4.21, "polarisation_of_plasmon_and_onset": "in the direction in which the crystal conducts best", "lowest_plasmon_eV": 12.57, "interband_onset_eV": null, "reflectance_percent": {"450 nm": 59, "550 nm": 55, "633 nm": 57, "650 nm": 57}, "permittivity_at_633_nm": {"ε1": 0.98, "ε2": 25}, "dip_in_reflectance": {"wavelength_nm": 530, "reflectance_percent": 55}, "interband_ε2": {"0.5 eV": 73, "0.75 eV": 58, "1 eV": 39, "1.25 eV": 28, "1.5 eV": 25, "2 eV": 24, "3 eV": 27, "5 eV": 5.2}, "colour_CIELAB": {"L*": 80, "a*": 2, "b*": -3, "C*": 4}, "sunlight_absorbed_by_an_opaque_piece_percent": 37, "daylight_through_a_10_nm_film_percent": 18, "width_of_hyperbolic_range_eV": 0.0, "absorption_of_a_small_sphere_in_water_um2_per_um3": {"400 to 700 nm": 9.8, "700 to 1350 nm": 4.6}, "mean_interband_ε2_from_800_to_2500_nm": 43}, "ground_state": {"method": "r²SCAN", "program": "dft", "energy_above_hull_meV_per_atom": 21, "magnetic_order": "none"}, "notes_on_the_results": {"notes": ["The free electrons' plasma energy is 5.02 eV (6.1 at 4° from a, 4.5 nearly perpendicular to the ab plane and 4.2 along b). The plasmon is given for light polarised in the direction in which the crystal conducts best. That polarisation's ε₁ first rises through zero at 2.28 eV, but with an ε₂ of 19 that is too damped to count as a plasmon. The lowest zero that is sharp, or has little loss, is the plasmon at 12.57 eV.", "For light polarised in the direction in which the crystal conducts best, the ε₂ of the transitions between bands is already over 1 at 0.3 eV, the lowest energy that is looked at, so no onset is given. A clear window, in which it stays under 1 just above the plasmon, is looked for only where the plasmon lies under 5 eV.", "At 633 nm, by axis, ε is −5.1 + 21i at 4° from a, 2.8 + 27i nearly perpendicular to the ab plane and 5.2 + 26i along b. Depending on the polarisation, the reflectance runs from 55 to 59%, a contrast of 4 points.", "The absorption of a small sphere of it in water has no strong, clear peak between 0.5 and 5 eV, but rises to 56 μm² per μm³ by 5 eV. The sphere's plasmon needs ε₁ near −3.5 and a small ε₂.", "From 1.40 eV to 2.28 eV, ε₁ is negative for one polarisation and positive for another, and that is the widest of several such stretches. But to count as hyperbolic it has to be larger in size than ε₂ in both, and no such range is 0.05 eV wide. Within that stretch it comes nearest at 2.01 eV, where ε is −4.5 + 21i at 5° from a and 5.7 + 26i along b."]}, "run_times": {"this_property": ["r²SCAN single point with independent-particle optics (13 atoms, 375 k-points, 149 bands, k·p interpolation between the k-points): 63 s on 16 vCPUs (AMD EPYC)."]}}